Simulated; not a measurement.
{"material": "monolayer MoTe₂ on Au(100)", "family": "contacts to monolayer semiconductors", "design": {"channel": "MoTe2", "contact": "Au", "face": "(100)"}, "system": "monolayer MoTe₂ on Au(100)", "channel": "MoTe₂", "contact": "Au", "contact_structure": "fcc", "contact_face": "(100)", "method": "One unstrained sheet on a slab of the contact, relaxed in r²SCAN+rVV10 by our DFT code, with 0.1 eV of Gaussian smearing, from a structure that the learned potential PET-MAD had chosen and relaxed. The free sheet's HSE06 band edges, with spin–orbit shifts from r²SCAN in VASP, are placed by the electrostatic potential at the sheet's innermost atoms. The values are the cells' weighted mean.", "check_against_measurements": {"summary": "Against published spectra of 18 monolayers on clean conductors (such as those of Bruix et al.), hole barriers were 0.20 eV off (root mean square, and 0.64 at worst), and the change from one channel to another 0.13 eV off, while three monolayer transistors' electron barriers (Xing et al. and Liu et al.) were 0.16 to 0.63 eV under the calculated ones. The change from one contact to another is much less sure: in those spectra it was 0.23 eV off, no better than predicting no change (0.20), and in devices, mostly of thicker flakes that were calculated as one sheet, it was 0.34 eV off against 0.42, a gain that rests on one laboratory's series, with only 5 of 14 large calculated changes measured at half their size or more. One more measured contact gave no result, as its relaxation didn't settle. A later comparison, with one spectrum each of MoSSe, WSSe, PtTe₂, phosphorene, arsenene and PbI₂ (such as that of Sakano et al.), was worse: their hole barriers were 0.38 eV off (0.73 for phosphorene), and a change of channel 0.41 eV, against 0.73 for predicting none. Beyond those, only the dichalcogenides of Mo and W, PtSe₂, InSe and GaSe were compared. The other properties, the metallic compounds and most of the other contacts weren't.", "properties": {"electron barrier": {"bar": "missed, with an error of 0.23 eV in a change of contact in spectra, against 0.20 for predicting no change, though it met the bar in devices and, over all the spectra, for a change of channel", "least_change_taken_as_resolved": "0.45 eV"}, "hole barrier": {"bar": "missed, with an error of 0.23 eV in a change of contact in spectra, against 0.20 for predicting no change, though it met the bar in devices and, over all the spectra, for a change of channel", "least_change_taken_as_resolved": "0.45 eV"}}, "failed": {"a barrier's change between two contacts, against spectra": "an error in a change of 0.23 eV, against a bar of 0.40 and 0.20 for predicting no change, though it beat that against devices"}}, "limits": "This is an ideal, clean and static contact to an undoped sheet, unlike a metal that is evaporated straight onto one. The free sheet's edges are moved rigidly, which leaves out the contact's screening of the gap and the mixing of their states. Barriers read from transistors can be far lower. Only pure Fe, Co and Ni have spin, and no charge density wave is looked for, though a contact's free top layer can relax into one. The sheet can shift one thin slab's work function by up to about 0.3 eV.", "caution": "Some of these results are doubtful; see the notes after them.", "definitions": "The electron barrier is the sheet's conduction edge less the Fermi level, and the hole barrier the Fermi level less its valence edge. The spacing is between the two facing planes of atoms. The work of separation parts the two without letting either relax.", "free_sheet": {"structure": "2H", "lattice_A": [3.539, 3.539], "ionisation_energy_eV": 5.079, "electron_affinity_eV": 3.703}, "values": {"electron_barrier_eV": 0.676, "hole_barrier_eV": 0.7, "work_function_of_slab_underside_eV": 5.183, "vacuum_level_change_on_adding_sheet_eV": -0.826, "rigid_work_of_separation_J_per_m2": 0.828, "spacing_between_outer_planes_A": 2.773}, "cells": [{"contact_thickness": "5 planes", "contact_strains": [0.0266, -0.0224], "area_A2": 151.83, "weight": 0.5, "values": {"electron_barrier_eV": 0.693, "hole_barrier_eV": 0.683, "work_function_of_slab_underside_eV": 5.186, "vacuum_level_change_on_adding_sheet_eV": -0.806, "rigid_work_of_separation_J_per_m2": 0.824, "spacing_between_outer_planes_A": 2.785}, "largest_force_eV_per_A": 0.007, "structure_from_learned_potential": {"cell_A": [[-10.616, -6.129, 0.0], [3.539, -12.259, 0.0], [0.0, 0.0, 28.679]], "symbols": ["Mo", "Te", "Te", "Mo", "Te", "Te", "Mo", "Te", "Te", "Mo", "Te", "Te", "Mo", "Te", "Te", "Mo", "Te", "Te", "Mo", "Te", "Te", "Mo", "Te", "Te", "Mo", "Te", "Te", "Mo", "Te", "Te", "Mo", "Te", "Te", "Mo", "Te", "Te", "Mo", "Te", "Te", "Mo", "Te", "Te", "Au", "Au", "Au", "Au", "Au", "Au", "Au", "Au", "Au", "Au", "Au", "Au", "Au", "Au", "Au", "Au", "Au", "Au", "Au", "Au", "Au", "Au", "Au", "Au", "Au", "Au", "Au", "Au", "Au", "Au", "Au", "Au", "Au", "Au", "Au", "Au", "Au", "Au", "Au", "Au", "Au", "Au", "Au", "Au", "Au", "Au", "Au", "Au", "Au", "Au", "Au", "Au", "Au", "Au", "Au", "Au", "Au", "Au", "Au", "Au", "Au", "Au", "Au", "Au", "Au", "Au", "Au", "Au", "Au", "Au", "Au", "Au", "Au", "Au", "Au", "Au", "Au", "Au", "Au", "Au", "Au", "Au", "Au", "Au", "Au", "Au", "Au", "Au", "Au", "Au"], "positions_A": [[-10.506, -23.795, 19.874], [-10.484, -21.76, 21.678], [-10.505, -21.762, 18.061], [-12.245, -20.736, 19.874], [-12.234, -18.687, 21.669], [-12.216, -18.692, 18.074], [-13.998, -17.658, 19.868], [-14.018, -15.625, 21.667], [-14.002, -15.629, 18.048], [-8.716, -20.742, 19.877], [-8.707, -18.695, 21.671], [-8.692, -18.694, 18.07], [-10.464, -17.658, 19.873], [-10.482, -15.62, 21.667], [-10.456, -15.614, 18.049], [-12.256, -14.607, 19.863], [-12.266, -12.566, 21.668], [-12.281, -12.558, 18.082], [-5.18, -20.747, 19.875], [-5.176, -18.702, 21.671], [-5.183, -18.694, 18.074], [-6.94, -17.661, 19.884], [-6.939, -15.618, 21.674], [-6.934, -15.608, 18.064], [-8.712, -14.6, 19.871], [-8.715, -12.555, 21.672], [-8.718, -12.548, 18.098], [-10.499, -11.535, 19.875], [-10.487, -9.502, 21.679], [-10.5, -9.507, 18.076], [-3.414, -17.664, 19.881], [-3.398, -15.624, 21.677], [-3.417, -15.619, 18.057], [-5.164, -14.601, 19.875], [-5.157, -12.552, 21.671], [-5.152, -12.553, 18.093], [-6.938, -11.532, 19.876], [-6.942, -9.498, 21.675], [-6.943, -9.508, 18.072], [-5.178, -8.484, 19.867], [-5.185, -6.444, 21.67], [-5.205, -6.438, 18.069], [-8.643, -8.119, 15.266], [-6.456, -6.119, 15.317], [-4.309, -4.093, 15.32], [-2.182, -2.013, 15.274], [-0.012, 0.01, 15.312], [-6.683, -10.178, 15.316], [-4.493, -8.143, 15.277], [-2.314, -6.124, 15.327], [-0.187, -4.049, 15.319], [-6.886, -14.356, 15.3], [-4.744, -12.272, 15.328], [-2.575, -10.213, 15.315], [-0.372, -8.196, 15.29], [1.785, -6.132, 15.326], [-4.914, -16.394, 15.325], [-2.773, -14.33, 15.291], [-0.632, -12.259, 15.323], [1.553, -10.258, 15.324], [-0.098, -2.043, 13.242], [-8.552, -6.129, 13.242], [-6.39, -4.086, 13.242], [-0.688, -14.302, 13.242], [1.474, -12.259, 13.242], [-8.749, -10.216, 13.242], [-6.586, -8.172, 13.242], [-4.424, -6.129, 13.242], [-2.261, -4.086, 13.242], [1.671, -8.172, 13.242], [-6.783, -12.259, 13.242], [-4.62, -10.216, 13.242], [-2.458, -8.172, 13.242], [-0.295, -6.129, 13.242], [-6.979, -16.345, 13.242], [-4.817, -14.302, 13.242], [-2.654, -12.259, 13.242], [-0.492, -10.216, 13.242], [-2.163, -2.043, 11.153], [3.539, -12.259, 11.153], [-4.915, -16.345, 11.153], [-2.752, -14.302, 11.153], [-0.59, -12.259, 11.153], [-0.197, -4.086, 11.153], [-8.65, -8.172, 11.153], [-6.488, -6.129, 11.153], [-4.325, -4.086, 11.153], [-0.393, -8.172, 11.153], [1.769, -6.129, 11.153], [-6.684, -10.216, 11.153], [-4.522, -8.172, 11.153], [-2.359, -6.129, 11.153], [1.573, -10.216, 11.153], [-6.881, -14.302, 11.153], [-4.718, -12.259, 11.153], [-2.556, -10.216, 11.153], [-0.688, -14.302, 9.058], [1.474, -12.259, 9.058], [-6.979, -16.345, 9.058], [-4.817, -14.302, 9.058], [-2.654, -12.259, 9.058], [-2.261, -4.086, 9.058], [-0.098, -2.043, 9.058], [-8.552, -6.129, 9.058], [-6.39, -4.086, 9.058], [-2.458, -8.172, 9.058], [-0.295, -6.129, 9.058], [-8.749, -10.216, 9.058], [-6.586, -8.172, 9.058], [-4.424, -6.129, 9.058], [-0.492, -10.216, 9.058], [1.671, -8.172, 9.058], [-6.783, -12.259, 9.058], [-4.62, -10.216, 9.058], [-2.752, -14.302, 7.0], [-0.59, -12.259, 7.0], [1.573, -10.216, 7.0], [-6.881, -14.302, 7.0], [-4.718, -12.259, 7.0], [-4.325, -4.086, 7.0], [-2.163, -2.043, 7.0], [0.0, 0.0, 7.0], [-4.915, -16.345, 7.0], [-4.522, -8.172, 7.0], [-2.359, -6.129, 7.0], [-0.197, -4.086, 7.0], [-8.65, -8.172, 7.0], [-6.488, -6.129, 7.0], [-2.556, -10.216, 7.0], [-0.393, -8.172, 7.0], [1.769, -6.129, 7.0], [-6.684, -10.216, 7.0]]}, "structure_after_dft": {"cell_A": [[-10.616, -6.129, 0.0], [3.539, -12.259, 0.0], [0.0, 0.0, 28.679]], "symbols": ["Mo", "Te", "Te", "Mo", "Te", "Te", "Mo", "Te", "Te", "Mo", "Te", "Te", "Mo", "Te", "Te", "Mo", "Te", "Te", "Mo", "Te", "Te", "Mo", "Te", "Te", "Mo", "Te", "Te", "Mo", "Te", "Te", "Mo", "Te", "Te", "Mo", "Te", "Te", "Mo", "Te", "Te", "Mo", "Te", "Te", "Au", "Au", "Au", "Au", "Au", "Au", "Au", "Au", "Au", "Au", "Au", "Au", "Au", "Au", "Au", "Au", "Au", "Au", "Au", "Au", "Au", "Au", "Au", "Au", "Au", "Au", "Au", "Au", "Au", "Au", "Au", "Au", "Au", "Au", "Au", "Au", "Au", "Au", "Au", "Au", "Au", "Au", "Au", "Au", "Au", "Au", "Au", "Au", "Au", "Au", "Au", "Au", "Au", "Au", "Au", "Au", "Au", "Au", "Au", "Au", "Au", "Au", "Au", "Au", "Au", "Au", "Au", "Au", "Au", "Au", "Au", "Au", "Au", "Au", "Au", "Au", "Au", "Au", "Au", "Au", "Au", "Au", "Au", "Au", "Au", "Au", "Au", "Au", "Au", "Au"], "positions_A": [[-10.508, -23.799, 19.84], [-10.484, -21.758, 21.633], [-10.507, -21.767, 18.032], [-12.247, -20.736, 19.84], [-12.23, -18.686, 21.625], [-12.215, -18.692, 18.039], [-13.997, -17.663, 19.833], [-14.02, -15.624, 21.624], [-14.0, -15.635, 18.023], [-8.719, -20.74, 19.835], [-8.702, -18.692, 21.626], [-8.694, -18.693, 18.03], [-10.458, -17.66, 19.833], [-10.48, -15.62, 21.625], [-10.462, -15.611, 18.02], [-12.253, -14.607, 19.829], [-12.269, -12.566, 21.626], [-12.285, -12.559, 18.046], [-5.18, -20.743, 19.828], [-5.18, -18.698, 21.627], [-5.182, -18.692, 18.031], [-6.938, -17.662, 19.835], [-6.94, -15.62, 21.628], [-6.935, -15.599, 18.029], [-8.711, -14.599, 19.833], [-8.716, -12.558, 21.626], [-8.721, -12.553, 18.053], [-10.499, -11.542, 19.837], [-10.487, -9.499, 21.626], [-10.502, -9.518, 18.041], [-3.418, -17.666, 19.84], [-3.401, -15.624, 21.634], [-3.413, -15.613, 18.028], [-5.164, -14.6, 19.838], [-5.158, -12.554, 21.625], [-5.149, -12.556, 18.051], [-6.938, -11.54, 19.835], [-6.946, -9.497, 21.623], [-6.94, -9.519, 18.038], [-5.176, -8.483, 19.828], [-5.192, -6.442, 21.628], [-5.206, -6.435, 18.034], [-8.638, -8.119, 15.217], [-6.453, -6.129, 15.257], [-4.31, -4.081, 15.258], [-2.186, -2.014, 15.224], [-0.014, -0.004, 15.249], [-6.68, -10.168, 15.26], [-4.486, -8.144, 15.223], [-2.314, -6.134, 15.268], [-0.181, -4.041, 15.261], [-6.892, -14.357, 15.25], [-4.757, -12.278, 15.268], [-2.565, -10.204, 15.256], [-0.368, -8.197, 15.239], [1.779, -6.143, 15.266], [-4.914, -16.385, 15.249], [-2.789, -14.329, 15.242], [-0.642, -12.273, 15.267], [1.559, -10.251, 15.248], [-0.098, -2.043, 13.212], [-8.552, -6.129, 13.212], [-6.39, -4.086, 13.212], [-0.688, -14.302, 13.212], [1.474, -12.259, 13.212], [-8.749, -10.216, 13.212], [-6.586, -8.172, 13.212], [-4.424, -6.129, 13.212], [-2.261, -4.086, 13.212], [1.671, -8.172, 13.212], [-6.783, -12.259, 13.212], [-4.62, -10.216, 13.212], [-2.458, -8.172, 13.212], [-0.295, -6.129, 13.212], [-6.979, -16.345, 13.212], [-4.817, -14.302, 13.212], [-2.654, -12.259, 13.212], [-0.492, -10.216, 13.212], [-2.163, -2.043, 11.164], [3.539, -12.259, 11.164], [-4.915, -16.345, 11.164], [-2.752, -14.302, 11.164], [-0.59, -12.259, 11.164], [-0.197, -4.086, 11.164], [-8.65, -8.172, 11.164], [-6.488, -6.129, 11.164], [-4.325, -4.086, 11.164], [-0.393, -8.172, 11.164], [1.769, -6.129, 11.164], [-6.684, -10.216, 11.164], [-4.522, -8.172, 11.164], [-2.359, -6.129, 11.164], [1.573, -10.216, 11.164], [-6.881, -14.302, 11.164], [-4.718, -12.259, 11.164], [-2.556, -10.216, 11.164], [-0.688, -14.302, 9.119], [1.474, -12.259, 9.119], [-6.979, -16.345, 9.119], [-4.817, -14.302, 9.119], [-2.654, -12.259, 9.119], [-2.261, -4.086, 9.119], [-0.098, -2.043, 9.119], [-8.552, -6.129, 9.119], [-6.39, -4.086, 9.119], [-2.458, -8.172, 9.119], [-0.295, -6.129, 9.119], [-8.749, -10.216, 9.119], [-6.586, -8.172, 9.119], [-4.424, -6.129, 9.119], [-0.492, -10.216, 9.119], [1.671, -8.172, 9.119], [-6.783, -12.259, 9.119], [-4.62, -10.216, 9.119], [-2.752, -14.302, 7.098], [-0.59, -12.259, 7.098], [1.573, -10.216, 7.098], [-6.881, -14.302, 7.098], [-4.718, -12.259, 7.098], [-4.325, -4.086, 7.098], [-2.163, -2.043, 7.098], [0.0, 0.0, 7.098], [-4.915, -16.345, 7.098], [-4.522, -8.172, 7.098], [-2.359, -6.129, 7.098], [-0.197, -4.086, 7.098], [-8.65, -8.172, 7.098], [-6.488, -6.129, 7.098], [-2.556, -10.216, 7.098], [-0.393, -8.172, 7.098], [1.769, -6.129, 7.098], [-6.684, -10.216, 7.098]]}}, {"contact_thickness": "6 planes", "contact_strains": [0.0266, -0.0224], "area_A2": 151.83, "weight": 0.5, "values": {"electron_barrier_eV": 0.659, "hole_barrier_eV": 0.717, "work_function_of_slab_underside_eV": 5.18, "vacuum_level_change_on_adding_sheet_eV": -0.845, "rigid_work_of_separation_J_per_m2": 0.833, "spacing_between_outer_planes_A": 2.761}, "largest_force_eV_per_A": 0.006, "structure_from_learned_potential": {"cell_A": [[-10.616, -6.129, 0.0], [3.539, -12.259, 0.0], [0.0, 0.0, 30.779]], "symbols": ["Mo", "Te", "Te", "Mo", "Te", "Te", "Mo", "Te", "Te", "Mo", "Te", "Te", "Mo", "Te", "Te", "Mo", "Te", "Te", "Mo", "Te", "Te", "Mo", "Te", "Te", "Mo", "Te", "Te", "Mo", "Te", "Te", "Mo", "Te", "Te", "Mo", "Te", "Te", "Mo", "Te", "Te", "Mo", "Te", "Te", "Au", "Au", "Au", "Au", "Au", "Au", "Au", "Au", "Au", "Au", "Au", "Au", "Au", "Au", "Au", "Au", "Au", "Au", "Au", "Au", "Au", "Au", "Au", "Au", "Au", "Au", "Au", "Au", "Au", "Au", "Au", "Au", "Au", "Au", "Au", "Au", "Au", "Au", "Au", "Au", "Au", "Au", "Au", "Au", "Au", "Au", "Au", "Au", "Au", "Au", "Au", "Au", "Au", "Au", "Au", "Au", "Au", "Au", "Au", "Au", "Au", "Au", "Au", "Au", "Au", "Au", "Au", "Au", "Au", "Au", "Au", "Au", "Au", "Au", "Au", "Au", "Au", "Au", "Au", "Au", "Au", "Au", "Au", "Au", "Au", "Au", "Au", "Au", "Au", "Au", "Au", "Au", "Au", "Au", "Au", "Au", "Au", "Au", "Au", "Au", "Au", "Au", "Au", "Au", "Au", "Au", "Au", "Au"], "positions_A": [[-10.504, -23.793, 21.975], [-10.483, -21.758, 23.778], [-10.503, -21.76, 20.161], [-12.244, -20.733, 21.975], [-12.233, -18.685, 23.768], [-12.215, -18.689, 20.174], [-13.997, -17.656, 21.968], [-14.017, -15.622, 23.767], [-14.001, -15.626, 20.148], [-8.716, -20.74, 21.978], [-8.706, -18.693, 23.771], [-8.691, -18.692, 20.17], [-10.463, -17.656, 21.973], [-10.481, -15.617, 23.767], [-10.454, -15.611, 20.148], [-12.255, -14.605, 21.962], [-12.265, -12.564, 23.768], [-12.28, -12.555, 20.182], [-5.179, -20.744, 21.976], [-5.175, -18.699, 23.772], [-5.182, -18.691, 20.175], [-6.939, -17.659, 21.984], [-6.937, -15.615, 23.774], [-6.932, -15.606, 20.164], [-8.71, -14.597, 21.97], [-8.714, -12.553, 23.772], [-8.717, -12.545, 20.198], [-10.498, -11.532, 21.975], [-10.487, -9.5, 23.779], [-10.499, -9.505, 20.176], [-3.412, -17.662, 21.982], [-3.396, -15.622, 23.776], [-3.415, -15.617, 20.157], [-5.163, -14.598, 21.975], [-5.156, -12.55, 23.771], [-5.151, -12.55, 20.193], [-6.937, -11.53, 21.976], [-6.941, -9.496, 23.775], [-6.942, -9.506, 20.172], [-5.177, -8.482, 21.967], [-5.183, -6.442, 23.77], [-5.204, -6.436, 20.169], [-8.64, -8.114, 17.365], [-6.453, -6.116, 17.415], [-4.306, -4.09, 17.418], [-2.182, -2.01, 17.374], [-0.013, 0.01, 17.41], [-6.68, -10.174, 17.415], [-4.489, -8.139, 17.376], [-2.31, -6.12, 17.426], [-0.183, -4.044, 17.417], [-6.888, -14.358, 17.4], [-4.746, -12.272, 17.426], [-2.576, -10.213, 17.413], [-0.371, -8.195, 17.388], [1.787, -6.13, 17.424], [-4.915, -16.396, 17.422], [-2.775, -14.331, 17.39], [-0.635, -12.26, 17.422], [1.551, -10.26, 17.421], [-0.098, -2.043, 15.342], [-8.552, -6.129, 15.342], [-6.39, -4.086, 15.342], [-0.688, -14.302, 15.342], [1.474, -12.259, 15.342], [-8.749, -10.216, 15.342], [-6.586, -8.172, 15.342], [-4.424, -6.129, 15.342], [-2.261, -4.086, 15.342], [1.671, -8.172, 15.342], [-6.783, -12.259, 15.342], [-4.62, -10.216, 15.342], [-2.458, -8.172, 15.342], [-0.295, -6.129, 15.342], [-6.979, -16.345, 15.342], [-4.817, -14.302, 15.342], [-2.654, -12.259, 15.342], [-0.492, -10.216, 15.342], [-2.163, -2.043, 13.249], [3.539, -12.259, 13.249], [-4.915, -16.345, 13.249], [-2.752, -14.302, 13.249], [-0.59, -12.259, 13.249], [-0.197, -4.086, 13.249], [-8.65, -8.172, 13.249], [-6.488, -6.129, 13.249], [-4.325, -4.086, 13.249], [-0.393, -8.172, 13.249], [1.769, -6.129, 13.249], [-6.684, -10.216, 13.249], [-4.522, -8.172, 13.249], [-2.359, -6.129, 13.249], [1.573, -10.216, 13.249], [-6.881, -14.302, 13.249], [-4.718, -12.259, 13.249], [-2.556, -10.216, 13.249], [-0.688, -14.302, 11.154], [1.474, -12.259, 11.154], [-6.979, -16.345, 11.154], [-4.817, -14.302, 11.154], [-2.654, -12.259, 11.154], [-2.261, -4.086, 11.154], [-0.098, -2.043, 11.154], [-8.552, -6.129, 11.154], [-6.39, -4.086, 11.154], [-2.458, -8.172, 11.154], [-0.295, -6.129, 11.154], [-8.749, -10.216, 11.154], [-6.586, -8.172, 11.154], [-4.424, -6.129, 11.154], [-0.492, -10.216, 11.154], [1.671, -8.172, 11.154], [-6.783, -12.259, 11.154], [-4.62, -10.216, 11.154], [-2.752, -14.302, 9.058], [-0.59, -12.259, 9.058], [1.573, -10.216, 9.058], [-6.881, -14.302, 9.058], [-4.718, -12.259, 9.058], [-4.325, -4.086, 9.058], [-2.163, -2.043, 9.058], [0.0, 0.0, 9.058], [-4.915, -16.345, 9.058], [-4.522, -8.172, 9.058], [-2.359, -6.129, 9.058], [-0.197, -4.086, 9.058], [-8.65, -8.172, 9.058], [-6.488, -6.129, 9.058], [-2.556, -10.216, 9.058], [-0.393, -8.172, 9.058], [1.769, -6.129, 9.058], [-6.684, -10.216, 9.058], [-4.817, -14.302, 7.0], [-2.654, -12.259, 7.0], [-0.492, -10.216, 7.0], [1.671, -8.172, 7.0], [-6.783, -12.259, 7.0], [-6.39, -4.086, 7.0], [-0.688, -14.302, 7.0], [1.474, -12.259, 7.0], [-6.979, -16.345, 7.0], [-6.586, -8.172, 7.0], [-4.424, -6.129, 7.0], [-2.261, -4.086, 7.0], [-0.098, -2.043, 7.0], [-8.552, -6.129, 7.0], [-4.62, -10.216, 7.0], [-2.458, -8.172, 7.0], [-0.295, -6.129, 7.0], [-8.749, -10.216, 7.0]]}, "structure_after_dft": {"cell_A": [[-10.616, -6.129, 0.0], [3.539, -12.259, 0.0], [0.0, 0.0, 30.779]], "symbols": ["Mo", "Te", "Te", "Mo", "Te", "Te", "Mo", "Te", "Te", "Mo", "Te", "Te", "Mo", "Te", "Te", "Mo", "Te", "Te", "Mo", "Te", "Te", "Mo", "Te", "Te", "Mo", "Te", "Te", "Mo", "Te", "Te", "Mo", "Te", "Te", "Mo", "Te", "Te", "Mo", "Te", "Te", "Mo", "Te", "Te", "Au", "Au", "Au", "Au", "Au", "Au", "Au", "Au", "Au", "Au", "Au", "Au", "Au", "Au", "Au", "Au", "Au", "Au", "Au", "Au", "Au", "Au", "Au", "Au", "Au", "Au", "Au", "Au", "Au", "Au", "Au", "Au", "Au", "Au", "Au", "Au", "Au", "Au", "Au", "Au", "Au", "Au", "Au", "Au", "Au", "Au", "Au", "Au", "Au", "Au", "Au", "Au", "Au", "Au", "Au", "Au", "Au", "Au", "Au", "Au", "Au", "Au", "Au", "Au", "Au", "Au", "Au", "Au", "Au", "Au", "Au", "Au", "Au", "Au", "Au", "Au", "Au", "Au", "Au", "Au", "Au", "Au", "Au", "Au", "Au", "Au", "Au", "Au", "Au", "Au", "Au", "Au", "Au", "Au", "Au", "Au", "Au", "Au", "Au", "Au", "Au", "Au", "Au", "Au", "Au", "Au", "Au", "Au"], "positions_A": [[-10.508, -23.797, 21.9], [-10.482, -21.755, 23.693], [-10.507, -21.766, 20.09], [-12.244, -20.734, 21.898], [-12.228, -18.683, 23.684], [-12.21, -18.687, 20.1], [-13.995, -17.66, 21.894], [-14.019, -15.622, 23.685], [-13.998, -15.632, 20.085], [-8.718, -20.739, 21.892], [-8.7, -18.69, 23.684], [-8.691, -18.689, 20.09], [-10.456, -17.656, 21.893], [-10.478, -15.617, 23.686], [-10.461, -15.605, 20.081], [-12.252, -14.604, 21.891], [-12.269, -12.563, 23.688], [-12.286, -12.556, 20.109], [-5.18, -20.742, 21.887], [-5.179, -18.696, 23.685], [-5.18, -18.691, 20.091], [-6.936, -17.658, 21.894], [-6.937, -15.616, 23.687], [-6.933, -15.592, 20.09], [-8.709, -14.594, 21.894], [-8.715, -12.554, 23.688], [-8.72, -12.549, 20.116], [-10.498, -11.54, 21.898], [-10.487, -9.496, 23.686], [-10.501, -9.519, 20.101], [-3.417, -17.662, 21.898], [-3.399, -15.621, 23.692], [-3.411, -15.608, 20.087], [-5.161, -14.596, 21.897], [-5.156, -12.551, 23.686], [-5.146, -12.551, 20.113], [-6.936, -11.538, 21.896], [-6.946, -9.495, 23.684], [-6.937, -9.518, 20.099], [-5.175, -8.482, 21.888], [-5.192, -6.439, 23.688], [-5.205, -6.434, 20.095], [-8.64, -8.118, 17.303], [-6.452, -6.13, 17.34], [-4.311, -4.082, 17.343], [-2.19, -2.013, 17.31], [-0.016, -0.006, 17.33], [-6.682, -10.169, 17.344], [-4.484, -8.144, 17.311], [-2.313, -6.134, 17.353], [-0.185, -4.042, 17.345], [-6.887, -14.354, 17.339], [-4.754, -12.275, 17.352], [-2.564, -10.203, 17.341], [-0.361, -8.194, 17.328], [1.781, -6.142, 17.35], [-4.914, -16.387, 17.332], [-2.791, -14.33, 17.33], [-0.645, -12.275, 17.352], [1.56, -10.251, 17.332], [-0.098, -2.043, 15.299], [-8.552, -6.129, 15.299], [-6.39, -4.086, 15.299], [-0.688, -14.302, 15.299], [1.474, -12.259, 15.299], [-8.749, -10.216, 15.299], [-6.586, -8.172, 15.299], [-4.424, -6.129, 15.299], [-2.261, -4.086, 15.299], [1.671, -8.172, 15.299], [-6.783, -12.259, 15.299], [-4.62, -10.216, 15.299], [-2.458, -8.172, 15.299], [-0.295, -6.129, 15.299], [-6.979, -16.345, 15.299], [-4.817, -14.302, 15.299], [-2.654, -12.259, 15.299], [-0.492, -10.216, 15.299], [-2.163, -2.043, 13.251], [3.539, -12.259, 13.251], [-4.915, -16.345, 13.251], [-2.752, -14.302, 13.251], [-0.59, -12.259, 13.251], [-0.197, -4.086, 13.251], [-8.65, -8.172, 13.251], [-6.488, -6.129, 13.251], [-4.325, -4.086, 13.251], [-0.393, -8.172, 13.251], [1.769, -6.129, 13.251], [-6.684, -10.216, 13.251], [-4.522, -8.172, 13.251], [-2.359, -6.129, 13.251], [1.573, -10.216, 13.251], [-6.881, -14.302, 13.251], [-4.718, -12.259, 13.251], [-2.556, -10.216, 13.251], [-0.688, -14.302, 11.204], [1.474, -12.259, 11.204], [-6.979, -16.345, 11.204], [-4.817, -14.302, 11.204], [-2.654, -12.259, 11.204], [-2.261, -4.086, 11.204], [-0.098, -2.043, 11.204], [-8.552, -6.129, 11.204], [-6.39, -4.086, 11.204], [-2.458, -8.172, 11.204], [-0.295, -6.129, 11.204], [-8.749, -10.216, 11.204], [-6.586, -8.172, 11.204], [-4.424, -6.129, 11.204], [-0.492, -10.216, 11.204], [1.671, -8.172, 11.204], [-6.783, -12.259, 11.204], [-4.62, -10.216, 11.204], [-2.752, -14.302, 9.16], [-0.59, -12.259, 9.16], [1.573, -10.216, 9.16], [-6.881, -14.302, 9.16], [-4.718, -12.259, 9.16], [-4.325, -4.086, 9.16], [-2.163, -2.043, 9.16], [0.0, 0.0, 9.16], [-4.915, -16.345, 9.16], [-4.522, -8.172, 9.16], [-2.359, -6.129, 9.16], [-0.197, -4.086, 9.16], [-8.65, -8.172, 9.16], [-6.488, -6.129, 9.16], [-2.556, -10.216, 9.16], [-0.393, -8.172, 9.16], [1.769, -6.129, 9.16], [-6.684, -10.216, 9.16], [-4.817, -14.302, 7.144], [-2.654, -12.259, 7.144], [-0.492, -10.216, 7.144], [1.671, -8.172, 7.144], [-6.783, -12.259, 7.144], [-6.39, -4.086, 7.144], [-0.688, -14.302, 7.144], [1.474, -12.259, 7.144], [-6.979, -16.345, 7.144], [-6.586, -8.172, 7.144], [-4.424, -6.129, 7.144], [-2.261, -4.086, 7.144], [-0.098, -2.043, 7.144], [-8.552, -6.129, 7.144], [-4.62, -10.216, 7.144], [-2.458, -8.172, 7.144], [-0.295, -6.129, 7.144], [-8.749, -10.216, 7.144]]}}], "notes_on_the_results": {"notes": ["some of the sheet's atoms lie about a bond's length from the contact's, so mixed states may lie in its gap"]}, "run_times": ["starting structure from the learned potential PET-MAD, 2 runs (132 to 150 atoms): 45 to 51 s each on 16 vCPUs (AMD EPYC).", "r²SCAN+rVV10 relaxation in our DFT code, 2 runs (132 to 150 atoms): 1,434 to 1,526 s each on 60 vCPUs (AMD EPYC, Intel Xeon).", "r²SCAN+rVV10 single point in our DFT code, 2 runs (132 to 150 atoms): 311 to 611 s each on 60 vCPUs (AMD EPYC, Intel Xeon).", "r²SCAN+rVV10 single points on the whole and its two parts in our DFT code, 2 runs (132 to 150 atoms): 291 to 457 s each on 60 vCPUs (AMD EPYC, Intel Xeon)."]}